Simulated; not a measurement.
{"formula": "Co2N", "space_group": "P-31m", "property": "electric field gradients and quadrupole couplings", "method": {"name": "r²SCAN", "program": "dft", "known_error": "In our tests on 74 crystals, none a known magnet or with a U, 83 quadrupole couplings lay typically 10% from the measured ones, but small ones can be far off, and in four salts with nearly degenerate d orbitals Fe's Mössbauer splittings were mostly 1.6 to 3 times too large."}, "notes": ["The gradients are for atoms at rest. Vzz is the tensor's principal value of largest size. A coupling is the size of eQVzz/h, for the isotope's tabulated quadrupole moment Q (Stone, IAEA, INDC(NDS)-0833, 2021). A site's number counts its element's sites in the structure's order.", "The gradients are those of the magnetic state, whose order, uneven filling of the orbitals or slight distortion can give a site a gradient or an asymmetry that the structure's symmetry forbids. Where it makes a site's atoms differ, the largest is given. An NQR line leaves out the hyperfine field of that order, which would split it.", "The remaining notes are on the crystal's structure and ground state.", "r²SCAN can give a metal moments that are too large, or that the real one lacks, and can choose the wrong order.", "r²SCAN puts the magnetic metals Cr, Fe and Co too low in energy beside many of their compounds, so this crystal's energy above the hull may be too high."], "caution": "Some of these results are doubtful; see the notes after them.", "values": {"sites": {"Co": {"Vzz_1e21_V_per_m2": 2.66, "asymmetry": 0.83, "Vzz_axis": "towards a neighbouring N", "isotope": "59Co", "quadrupole_coupling_size_MHz": 27.1, "highest_NQR_line_MHz": 5.37}, "N1": {"Vzz_1e21_V_per_m2": 0.16, "asymmetry": 0.0, "isotope": "14N", "quadrupole_coupling_size_MHz": 0.077, "highest_NQR_line_MHz": 0.058}, "N2": {"Vzz_1e21_V_per_m2": 0.3, "asymmetry": 0.0, "isotope": "14N", "quadrupole_coupling_size_MHz": 0.15, "highest_NQR_line_MHz": 0.113}}}, "structure": {"cell": {"a": 4.651, "c": 4.342}, "sites": [["Co", "6k", 0.3332, 0, 0.2448], ["N", "1a", 0, 0, 0], ["N", "2d", "1/3", "2/3", 0.5]], "relaxed_in": "r²SCAN", "starting_structure": "a calculated one from the Open Quantum Materials Database"}, "ground_state": {"method": "r²SCAN", "program": "dft", "energy_above_hull_meV_per_atom": 208, "magnetic_order": "antiferromagnetic"}, "notes_on_the_results": {"notes": ["By Löwdin's projections, Co's d orbitals hold 7.78 electrons, and dxy + dx²−y² − (dxz + dyz)/2 − dz² is +0.28, with z along the axis of Vzz. These counts move charge from anions to cations, so they compare only between sites with like neighbours, and to about 0.03 electron. A positive imbalance makes Vzz more positive, but uneven p orbitals, which aren't counted, often outweigh it.", "At N1 and N2, a coarser mesh of k-points may change the gradient by up to a quarter, or by 0.04 × 10²¹ V/m² where it is small.", "Where the asymmetry is near 1, Vzz's sign and axis say little.", "The remaining notes are on the crystal's structure and ground state.", "Another structure of this formula, a measured one (COD 1528414) in space group Pnnm, lies 11 meV per atom below the crystal."]}, "run_times": {"this_property": ["r²SCAN single point with electric field gradients, 2 runs (18 atoms, spin-polarised): 37 s (600 k-points) and 49 s (1,568 k-points) on 16 vCPUs (AMD EPYC).", "r²SCAN single point (18 atoms, 600 k-points, spin-polarised): 39 s on 16 vCPUs (AMD EPYC).", "Together these used 33 vCPU-minutes."]}}